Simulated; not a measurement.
{"formula": "Cs9AlO4", "space_group": "I4/mcm", "property": "a calculation that gave no result", "of": {"calculation": "the phonons' Boltzmann equation", "settings": {"functional": "r2SCAN", "temperature": 300, "grain": 100}}, "method": {"name": "the phonons' Boltzmann equation, for the crystal as relaxed in r²SCAN+rVV10", "program": "dft"}, "caution": "Some of these results are doubtful; see the notes after them.", "structure": {"cell": {"a": 15.541, "c": 12.261}, "sites": [["Cs", "4c", 0, 0, 0], ["Cs", "8h", 0.0808, 0.5808, 0], ["Cs", "8h", 0.3397, 0.8397, 0], ["Cs", "16j", 0.2761, 0, 0.25], ["Al", "4b", 0, 0.5, 0.25], ["O", "16l", 0.066, 0.566, 0.3364]], "relaxed_in": "r²SCAN+rVV10", "starting_structure": "a calculated one from the Materials Project"}, "ground_state": {"method": "r²SCAN+rVV10", "program": "dft", "energy_above_hull_meV_per_atom": 0, "magnetic_order": "ferromagnetic", "kind_of_order_is_decided_in_this_method": false}, "notes_on_the_results": {"notes": ["Those differ slightly, which adds to the error of any difference between the runs, and can by itself fail a check.", "It was stopped before it finished.", "The remaining notes are on the crystal's structure and ground state.", "The magnetic order is undecided, since the lowest states are too close to rank with confidence. DFT often gives a metal weak moments that the real one lacks, so this one's may not be real.", "In its magnetic order, a distortion strains the crystal by up to 0.2% and shifts atoms by up to 0.01 Å, which is averaged out in the structure that is given."]}, "run_times": {"this_calculation": ["Drawing of randomly displaced supercells: 1 s on 4 vCPUs (AMD EPYC).", "r²SCAN+rVV10 single point, 34 runs (spin-polarised): from 7.0 min (84 atoms, 4 k-points) to 53 min (112 atoms, 2×2×2 k-mesh) on 16 vCPUs (AMD EPYC), summing to 16 h.", "r²SCAN+rVV10 single point, 8 runs (spin-polarised): from 18 min (140 atoms, 4 k-points) to 44 min (140 atoms, 12 k-points) on 32 vCPUs (AMD EPYC), summing to 3.8 h.", "r²SCAN+rVV10 single point, with its SCF unconverged, 19 runs (spin-polarised): from 33 min (84 atoms, 2×2×2 k-mesh) to 3.8 h (140 atoms, 2×2×2 k-mesh) on 32 vCPUs, summing to 34 h.", "r²SCAN+rVV10 single point, 4 runs (spin-polarised): from 59 min to 4.6 h (both of those: 84 atoms, 2×2×2 k-mesh) on 32 vCPUs, summing to 11 h.", "r²SCAN+rVV10 single point, out of memory, 8 runs (140 atoms, spin-polarised): from 2 s (4 k-points) to 8 s (12 k-points) on 32 vCPUs (AMD EPYC), summing to 24 s.", "Together these used 1806 vCPU-hours."]}}